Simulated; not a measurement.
{"formula": "Ca3Ni2Cu2P4", "space_group": "P-3m1", "property": "orbital make-up of the electronic states", "method": {"name": "r²SCAN, with Löwdin's projections of the states", "program": "our DFT code", "known_error": "In our tests on 61 crystals, our DFT code and VASP agreed within 0.05 eV on a centre and 1 point on a share nine times in ten, but another choice of orbitals often changes a share by 10 to 60% of itself, and typically moves a centre by 0.1 eV, or by 0.3 for an early metal's d and 0.7 for a metal's p."}, "notes": ["Our DFT code projects the states on free atoms' orbitals, made orthogonal by Löwdin's method, and our own script averages over energy, so counts and shares are approximate.", "A shell's centre is the mean energy of the middle 80% of its filled states, over all its element's atoms, and its marks are the means around their 10% and 90% points. Its count includes its share of the bonds, so a formally empty shell has one too.", "Energies are from the Fermi level, and states are counted down to −12 eV, or −17 for P 3p. A shell may have gaps between its marks, so its centre is a mean and needn't be a level. Weight in a distant band can pull a mark far out, and the centre too.", "Densities of states are of both spins, and are converged to about 5%, except beside narrow peaks and in dips. Those at the Fermi level are averaged over about 0.1 eV, so beside a steep edge they take in its tail.", "The rest of the states lies in shells that aren't named, such as most elements' outer s, or in no orbital, as between the atoms. Most metals' empty p shells aren't projected on, so their neighbours' counts and shares take in part of that weight.", "The empty d shell of Ca is projected on for the shares, and not for the counts.", "The d shell of Ca is wide enough to take in part of the neighbours' states, so its weight at the Fermi level can be too high."], "structure": {"cell": {"a": 3.881, "c": 14.601}, "sites": [["Ca", "1a", 0, 0, 0], ["Ca", "2c", 0, 0, 0.2816], ["Ni", "2d", "1/3", "2/3", 0.4448], ["Cu", "2d", "1/3", "2/3", 0.8577], ["P", "2d", "1/3", "2/3", 0.1383], ["P", "2d", "1/3", "2/3", 0.5935]], "relaxed_in": "r²SCAN", "starting_structure": "a calculated one from the Open Quantum Materials Database"}, "values": {"filled_shells": {"Ni 3d": {"electrons_per_atom": 8.8, "centre_eV": -2.32, "lower_mark_eV": -4.2, "upper_mark_eV": -0.9}, "Cu 3d": {"electrons_per_atom": 9.8, "centre_eV": -3.58, "lower_mark_eV": -4.7, "upper_mark_eV": -2.1}, "P 3p": {"electrons_per_atom": 4.4, "centre_eV": -3.56, "lower_mark_eV": -5.5, "upper_mark_eV": -1.0}}, "states_at_the_fermi_level_per_eV_per_atom": 0.32, "mean_states_per_eV_per_atom_in_ranges_from_the_fermi_level": {"−1.5 to 0 eV": 0.53, "−0.3 to 0 eV": 0.35, "0 to 0.3 eV": 0.34, "0 to 1.5 eV": 0.33}, "shares_at_the_fermi_level_percent": {"P 3p": 36, "Ni 3d": 34, "Ca 3d": 15, "Cu 3d": 6, "the rest": 9}, "states_at_the_fermi_level_per_eV_per_atom_of_its_element": {"Ca 3d": 0.18, "Ni 3d": 0.6, "Cu 3d": 0.11, "P 3p": 0.32}}, "ground_state": {"method": "r²SCAN", "program": "our DFT code", "energy_above_hull_meV_per_atom": 50, "magnetic_order": "none"}, "notes_on_the_results": {"notes": ["Within 1.5 eV of the Fermi level the density of states, per eV and atom and averaged over about 0.1 eV, is highest (0.99) at the lower end of that range. Within 1.5 eV of the Fermi level it is lowest (0.23) at +1.35 eV."]}, "run_times": {"this_property": ["Our DFT code, r²SCAN single point with density of states, 2 runs (11 atoms, 363 k-points, 2,000-point k-mesh for the density of states): 20 s each on 16 vCPUs (AMD EPYC).", "Of these, the runs added for the analysis of the shells (methods run: r²SCAN) used 5.3 vCPU-minutes.", "Of these, the runs added for the analysis of the Fermi level (methods run: r²SCAN) used 5.3 vCPU-minutes.", "A calculation may also rest on runs that weren't added for it."]}}